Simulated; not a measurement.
{"material": "LaPt4In", "space_group": "F-43m (216)", "method": "Plane-wave PAW DFT in our DFT code, on a perfect, fully ordered crystal, which may really be disordered, or stable only at another pressure or temperature. The main method, r²SCAN, relaxed it at 0 K within its space group, and searched its primitive cell for a lower electronic or magnetic state. Its Fermi surface is in r²SCAN, PBEsol, LAK (the meta-GGA of Lebeda, Aschebrock and Kümmel), HSE06 and r²SCAN with spin–orbit coupling, all from that structure and any moments, with no further search. Spin–orbit coupling is left out unless it's named. The interpolated bands were cut into sheets at a row of energies, for a thermal mean at 295 K, and Chambers's formula was summed over the electrons' semiclassical orbits on them, without magnetic breakdown. Except in any section on phonons, the scattering isn't calculated. Every state is assumed to have either the same mean free path λ or the same relaxation time, whose size then cancels from the weak-field Hall coefficient.", "definitions": "The Hall tensor R is that of E = (R B) × J, and is negative for electrons. Its mean is a third of its trace. The Hall density is 1/|eR|, from that mean, and counts the carriers only for a single round pocket. ρλ is the resistivity times an equal path, and its mean is that of the mean conductivity. The Hall mobility is the size of the mean R over the mean resistivity, so in an anisotropic metal it mixes directions. It's left out where the anisotropy is extreme, or puts it above the mobility for every choice of axes. The ballistic conductance is per area of the named plane. x lies along a, y in the plane of a and b, and z at right angles to both.", "tests": "Our tests, as shares of a Hall tensor's largest component (or of 0.5e-10 m³/C, if that is more), for assumed scattering: in the main method, finer meshes and sheets moved about 4,000 metals' tensors at 0 K by a median 0.3%, about one in 100 by over 10%, and the worst by 56%. Our own sum over the triangles stands in for the orbits where the usual sheets failed, where ρλ differs over tenfold between directions, or where the tensors at 0 and 295 K lie very far apart. In PBEsol, VASP with BoltzTraP2 repeated 131 cells of up to 8 atoms within a median 2.5% for equal paths and 5% for equal times, though a tenth were over about 20% off, and the worst 73%. The finer settings moved the mean transverse magnetoresistance at 100 T nm by a median 0.3% of itself and up to 20%, where it's over 0.001%. HSE06's k-mesh is twice as coarse as the others', and neither it nor the phonons' meshes were tested.", "lab_check": "Our Hall coefficients missed their lab check, which was fixed beforehand for equal paths. In 15 nonmagnetic compounds at room temperature, two of them silicides and none an aluminide, the main method's differed from the measured ones by a median 59%, with one sign wrong, and 5 of 14 elements' signs were wrong too. For equal times the compounds' differed by 57%, with no sign wrong. With the phonons' own scattering they differed by 39%, with no sign wrong, in the 14 that gave a value. Most of the measurements are of films or were read off figures, and three doubtful ones were left out. Other studies of three of our worst misses, which we looked for only afterwards, differ from those used by up to tenfold and lie nearer to ours, so these figures may overstate our errors up to twofold.", "doubts": ["Some of these results are doubtful; see the notes after them."], "with_the_phonons'_scattering": "Its phonons weren't calculated, so its stability is unchecked too.", "Hall_coefficient_at_295_K_for_assumed_scattering_1e-10_m3_C": {"r²SCAN": {"equal_mean_free_paths": -0.762, "equal_relaxation_times": 2.77}, "PBEsol": {"equal_mean_free_paths": -0.54, "equal_relaxation_times": 2.66}, "LAK": {"equal_mean_free_paths": -0.801, "equal_relaxation_times": 3.13}, "HSE06": {"equal_mean_free_paths": -0.894, "equal_relaxation_times": 2.08}, "r²SCAN with spin–orbit coupling": {"equal_mean_free_paths": 1.3, "equal_relaxation_times": 5.07}}, "its_mean_for_equal_paths": {"sign": "The methods disagree on its sign.", "range_across_methods_1e-10_m3_C": 2.19, "as_percent_of_their_mean_size": 260.0, "equal_times_give_the_opposite_sign_in": ["r²SCAN", "PBEsol", "LAK", "HSE06"]}, "from_that_mean": {"r²SCAN with spin–orbit coupling": {"sign": "as of holes", "Hall_density_1e22_per_cm3": 4.81, "Hall_density_per_atom": 0.914, "Hall_mobility_for_each_nm_of_path_cm2_V_s": 0.538}}, "by_band_in_r²SCAN_for_equal_paths": {"about": "The bands near the Fermi level, upwards in energy, but for those with next to no part. Two that a screw axis sticks together on a face of the zone count as one.", "bands": [{"percent_of_the_conductivity": 0.3, "part_of_the_mean_Hall_coefficient_1e-10_m3_C": 0.195}, {"percent_of_the_conductivity": 48.9, "part_of_the_mean_Hall_coefficient_1e-10_m3_C": 3.71}, {"percent_of_the_conductivity": 50.8, "part_of_the_mean_Hall_coefficient_1e-10_m3_C": -4.67}]}, "magnetoresistance": {"about": "The rise of the resistivity in a field, in % and to no finer than 0.001, for equal paths. It depends only on the field times the path. A mean is over fields and currents along x, y and z. These values have no lab check.", "transverse_mean": {"r²SCAN": {"100 T nm": 1.0, "1000 T nm": 46.0}, "PBEsol": {"100 T nm": 0.89, "1000 T nm": 40.0}, "LAK": {"100 T nm": 1.2, "1000 T nm": 50.0}, "HSE06": {"100 T nm": 1.2, "1000 T nm": 50.0}, "r²SCAN with spin–orbit coupling": {"100 T nm": 1.7, "1000 T nm": 51.0}}, "longitudinal_mean": {"r²SCAN": {"100 T nm": 0.68, "1000 T nm": 32.0}, "PBEsol": {"100 T nm": 0.62, "1000 T nm": 32.0}, "LAK": {"100 T nm": 0.71, "1000 T nm": 31.0}, "HSE06": {"100 T nm": 0.69, "1000 T nm": 28.0}, "r²SCAN with spin–orbit coupling": {"100 T nm": 0.9, "1000 T nm": 29.0}}}, "Fermi_surface": {"r²SCAN": {"rho_lambda_1e-16_ohm_m2": 20.0, "mean_speed_1e5_m_s": 4.14, "ballistic_conductance_1e15_S_m2": {"(001)": 0.37, "(110)": 0.379, "(111)": 0.372}}, "PBEsol": {"rho_lambda_1e-16_ohm_m2": 19.0, "mean_speed_1e5_m_s": 3.94, "ballistic_conductance_1e15_S_m2": {"(001)": 0.391, "(110)": 0.397, "(111)": 0.389}}, "LAK": {"rho_lambda_1e-16_ohm_m2": 20.7, "mean_speed_1e5_m_s": 4.16, "ballistic_conductance_1e15_S_m2": {"(001)": 0.355, "(110)": 0.366, "(111)": 0.361}}, "HSE06": {"rho_lambda_1e-16_ohm_m2": 20.4, "mean_speed_1e5_m_s": 4.85, "ballistic_conductance_1e15_S_m2": {"(001)": 0.359, "(110)": 0.371, "(111)": 0.366}}, "r²SCAN with spin–orbit coupling": {"rho_lambda_1e-16_ohm_m2": 24.1, "mean_speed_1e5_m_s": 4.22, "ballistic_conductance_1e15_S_m2": {"(001)": 0.302, "(110)": 0.314, "(111)": 0.311}}}, "at_0_K": {"Hall_coefficient_1e-10_m3_C": {"r²SCAN": {"equal_mean_free_paths": -0.908, "equal_relaxation_times": 2.6}}, "largest_change_of_a_component_with_finer_meshes_and_sheets_in_r²SCAN": {"equal_mean_free_paths": {"1e-10_m3_C": 0.0, "percent_of_the_largest_component": 0.1}, "equal_relaxation_times": {"1e-10_m3_C": 0.003, "percent_of_the_largest_component": 0.1}}}, "copper_calculated_likewise": {"Hall_coefficient_at_295_K_1e-10_m3_C": {"with_the_phonons'_scattering": {"r²SCAN": -0.399, "PBEsol": -0.389, "RPBE": -0.477}, "equal_mean_free_paths": {"r²SCAN": -0.357, "PBEsol": -0.358, "LAK": -0.35, "HSE06": -0.375}, "equal_relaxation_times": {"r²SCAN": -0.452, "PBEsol": -0.453, "LAK": -0.444, "HSE06": -0.472}}, "transverse_magnetoresistance_at_100_T_nm_percent": {"r²SCAN": 0.027, "PBEsol": 0.027, "LAK": 0.027, "HSE06": 0.028}}, "structure_in_r²SCAN": {"conventional_cell": {"lengths_A": [7.6984, 7.6984, 7.6984], "angles_deg": [90.0, 90.0, 90.0]}, "primitive_vectors_A": [[0.0, 3.8492, 3.8492], [3.8492, 0.0, 3.8492], [3.8492, 3.8492, 0.0]], "fractional_sites": [["La", 0.0, 0.0, 0.0], ["Pt", 0.6242, 0.6242, 0.6242], ["Pt", 0.6242, 0.6242, 0.1273], ["Pt", 0.6242, 0.1273, 0.6242], ["Pt", 0.1273, 0.6242, 0.6242], ["In", 0.25, 0.25, 0.25]]}, "notes_on_the_results": {"doubts": ["The mean Hall coefficient's sign depends on the scattering: r²SCAN's for equal paths is the opposite of that for equal times, and so may be wrong.", "In r²SCAN its bands' parts of the mean Hall coefficient for equal paths nearly cancel, so unequal scattering could change even its sign."]}, "run_times": ["r²SCAN relaxation of the crystal, with a search for lower electronic states, in our DFT code (6 atoms): 65 s on 32 vCPUs (AMD EPYC).", "r²SCAN Fermi sheets at 295 K, with their orbits in a magnetic field, in our DFT code (6 atoms): 153 s on 16 vCPUs (Intel Xeon).", "r²SCAN Fermi sheets at 0 K, with their orbits in a magnetic field, in our DFT code, 2 runs (6 atoms): 17 to 29 s each on 16 vCPUs (AMD EPYC, Intel Xeon).", "PBEsol Fermi sheets at 295 K, with their orbits in a magnetic field, in our DFT code (6 atoms): 36 s on 16 vCPUs (AMD EPYC).", "LAK Fermi sheets at 295 K, with their orbits in a magnetic field, in our DFT code (6 atoms): 48 s on 16 vCPUs (AMD EPYC).", "HSE06 Fermi sheets at 295 K, with their orbits in a magnetic field, in our DFT code (6 atoms): 131 s on 16 vCPUs (Intel Xeon).", "r²SCAN with spin–orbit coupling Fermi sheets at 295 K, with their orbits in a magnetic field, in our DFT code (6 atoms): 164 s on 16 vCPUs (AMD EPYC)."]}